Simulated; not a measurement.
{"formula": "LiVO2(TeO3)", "space_group": "P2_12_12_1", "property": "point defect", "of": {"defect": "F on O's site", "site": ["O", "4a", 0.1843, 0.6758, 0.0811]}, "method": {"name": "HSE06 supercell at one k-point, with the atoms held where r²SCAN left them after a search in PBEsol, and corrected for its size", "program": "VASP 6.6.1, with our DFT code for the band gap and the permittivities, and pydefect 0.10.1 for the correction"}, "notes": ["Only the nearest neighbours are listed, so longer bonds may be left out.", "In such a compound of V, HSE06's gap may be too wide as well as too narrow, and the levels' depths err with it.", "The remaining notes are on the crystal's structure and ground state.", "In a chromate or an alkali metal's vanadate, the gap in r²SCAN can be too wide, as four were by 15 to 23% in our tests."], "caution": "Some of these results are doubtful; see the notes after them.", "values": {"host_band_gap_eV": 4.02, "stable_charges": null, "transition_levels": [{"charges": "+1/0", "above_valence_band_eV": null, "below_conduction_band_eV": null}]}, "structure": {"cell": {"a": 5.132, "b": 8.331, "c": 9.577}, "sites": [["Li", "4a", 0.037, 0.1195, 0.0262], ["V", "4a", 0.0419, 0.4767, 0.1482], ["Te", "4a", 0.037, 0.1845, 0.6466], ["O", "4a", 0.1589, 0.508, 0.3094], ["O", "4a", 0.1647, 0.0238, 0.5312], ["O", "4a", 0.1843, 0.6758, 0.0811], ["O", "4a", 0.2156, 0.1006, 0.8077], ["O", "4a", 0.2124, 0.3244, 0.0897]], "relaxed_in": "r²SCAN", "starting_structure": "a calculated one from the Materials Project"}, "ground_state": {"method": "r²SCAN", "program": "our DFT code", "energy_above_hull_meV_per_atom": 0, "magnetic_order": "none"}, "notes_on_the_results": {"notes": ["Charges from +1 to −1 were calculated, in a supercell of 64 atoms whose images lie 9.8 Å apart. There, at one mean-value k-point, away from Γ, VASP relaxed twelve defect structures with PBEsol, and then, with r²SCAN, the best at each charge that the defect held. A relaxation stops, often at its first step in the second functional, once it is predicted to gain under 4 meV more in the first or 8 meV in the second, and that gain is counted. One that runs out of steps may have up to 50 meV left. The size correction (after Kumagai and Oba) uses a static permittivity of 11 to 21 by axis. Of three sites it is on the one that is lowest at a charge of +1, by 0.07 and 0.34 eV in PBEsol. Its other charges were started only there, and on another site its levels may differ. Of the five sites that O has, only three were calculated.", "VASP then ran HSE06 on two of the defect's structures and on the perfect cell, with the atoms held. Those are the states that were stable in r²SCAN or might become so, and the hybrid hasn't tested any other charge. The valence-band top is the perfect cell's highest level, moved by r²SCAN's step from its k-point to the true top, and the gap of 4.0 eV is HSE06's by our DFT code. These values leave out spin–orbit coupling, which hardly changes the ground state's gap.", "The study in r²SCAN has these doubts. An electron traps itself beside it by 1.24 eV, and in the perfect crystal by 1.10 eV, so the defect hardly binds it, and the energy and levels at a charge of 0 aren't counted. The hybrid ran only on its structures, so a level beside a charge of 0 isn't settled here either.", "As the Fermi level rises through the gap, the defect's charge seems to go from +1 to 0. (+1/0) isn't settled, and came out 2.50 eV above the valence-band top and 1.52 eV below the conduction-band bottom. No negative state was found to be stable in the gap (but no starting structure put a second electron into the first one's distortion).", "Counting from the valence-band top, the study from r²SCAN's energies, in the same gap, has (+1/0) at 2.78 eV. That study's energy at a charge of 0 isn't plain r²SCAN's, whose self-interaction tends to spread a carrier. The trapped electron's energy is taken from its orbital, as calculated in the same structure without that carrier. Not all of that study's levels are settled.", "At a charge of +1, it has 1 V at 1.97 Å and 1 Te at 2.30 Å, where O had 1 V at 1.92 Å and 1 Te at 1.95 Å. At a charge of 0, with one unpaired electron and 87% of the atoms' spin on one V, it has 1 V at 1.93 Å and 1 Te at 2.33 Å, where O had 1 V at 1.92 Å and 1 Te at 1.95 Å.", "At a charge of 0, HSE06 leaves a force of 1.2 eV/Å, net of any in the perfect cell, on an atom, so that state might gain up to some tenths of an eV by relaxing. With self-interaction taken out, the study in r²SCAN traps an electron 1.24 eV from the conduction-band bottom, at a charge of 0. Methods can differ by half an eV or more on such a carrier, even on one structure.", "At a charge of −1 the extra electrons spread widely from each of the search's usual starting structures that settled in PBEsol, whose conduction band lies too low. A DX centre isn't ruled out.", "The remaining notes are on the crystal's structure and ground state.", "Learned potentials relaxed some other structures of this formula and put them higher, and DFT didn't calculate them, so one may still be lower."], "on_the_method": {"known_error": "Twenty donors' levels were 0.13 eV from measured ones on average, but the eight deeper than 0.1 eV were 0.3 off and the worst 1.2."}}, "run_times": {"this_property": ["Our DFT code, r²SCAN single point (32 atoms, 24 k-points): 14 s on 4 vCPUs (Intel Xeon).", "Our DFT code, HSE06 single point (32 atoms, 45 k-points): 3.2 min on 16 vCPUs (Intel Xeon).", "Our DFT code, r²SCAN single point with band energies (32 atoms, 54 k-points, bands at 4 k-points): 7 s on 16 vCPUs (AMD EPYC).", "Our DFT code, r²SCAN DFPT Γ-point phonons, permittivity and Born charges with their ground state (32 atoms, 24 k-points, further k-points of its own for the field's response): 2.3 min on 16 vCPUs (Intel Xeon).", "pydefect, finite-size charge corrections, 15 runs: 2 to 4 s each on 4 vCPUs (AMD EPYC), summing to 43 s.", "Its runs, timed or not, include those on the perfect crystal, and the semilocal search for the defect's structures."]}}